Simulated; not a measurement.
{"step": "Ti(N(CH3)2)(Cp)* → Ti(Cp)* + N(CH3)2*", "abbreviations": {"Cp": "cyclopentadienyl, C5H5"}, "face": "γ-TiAl(110)", "about": "Part of a network of reactions for the thermal atomic layer deposition of TiAl on itself. The slab was cut from the crystal at rev-vdW-DF2's lattice (a = 2.808, c = 4.064 Å), and is 8.4 Å thick, with its lowest 57% of atoms held and Al outermost. Its indices are those of the usual four-atom cell, whose a is √2 times that one. In rev-vdW-DF2 it had the lowest surface energy, by only 1 to 3%, of 8 endings of 5 low-index faces that aren't polar, each in its smallest cell, at chemical potentials midway between those of the film's equilibria with its two neighbouring solids. In rev-vdW-DF2's tests of this slab with Cl, CO and an adatom, a finer k-mesh than the energies' moved an energy of adsorption by up to 0.02 eV (1.3%), a wider cell (where the site was the same) by 0.02 eV (1.4%), and more held layers by 0.09 eV (6.0%), where the percentages are of those energies' mean size. The film is taken to be this form of the crystal, though it may grow in another, or be amorphous. The clean slab has no moment in rev-vdW-DF2, but r²SCAN+rVV10 has a magnetic state that is 5 meV an atom lower, which isn't used.", "method": "Plane-wave PAW DFT in our DFT code. rev-vdW-DF2 made the structures and vibrations, from starts that learned potentials proposed, and r²SCAN+rVV10, optB88-vdW and RPBE are single points on those structures. optB88-vdW is close kin to rev-vdW-DF2, so their agreement shows little, and RPBE has no dispersion, so it binds large fragments too weakly. A star marks what is adsorbed. Each fragment is alone in its cell on a clean face, where a film that grows is crowded and rough. Energies are electronic, with no zero-point energy unless they say so. The slab is Al48Ti36, with its lowest 48 atoms held, in a cell of 1.37 nm² by 25 Å, with a dipole correction. Its k-mesh is 2×2 shifted for structures and 3×3 for energies, which are extrapolated from a Gaussian smearing of 0.2 eV. Each energy had a search for lower electronic states. rev-vdW-DF2's also tested for a magnet, and the other methods have spin only where it found one. Wavenumbers are with the slab held still, so by the reduced mass the stretch of a bond to one of its atoms is too low, by up to about half where that atom is much the lighter. Reactants and products are each at their lowest found, and apart, from runs that aren't among those timed here. Atoms count as bonded within 1.22 times the sum of their covalent radii plus 0.1 Å, and hollows of different stacking aren't told apart.", "search": "The learned potential PET-MAD began 18 scans and 40 guesses with the bonds half made, and refined the lowest, which it also tried at 24 other places. Another learned potential climbed from 32 copies of the lowest tops. DFT tried 2 of the lowest paths, and a lower one may exist. Moves between sites and conformers are taken to be faster than the step. One calculator jumped between all these structures, which is the likely cause of any warning on its trajectory's energy.", "known_errors": ["Against 15 barriers of small molecules on Ru, Rh, Ir and NiAl, derived from measurements (three are those of functionals that match molecular beams, one of them RPBE), the mean absolute error was 0.41 eV (46% of the mean size) in rev-vdW-DF2, 0.50 (55%) in r²SCAN+rVV10, 0.35 (39%) in optB88-vdW and 0.16 (18%) in RPBE. On average rev-vdW-DF2 put the 7 from the gas 0.56 eV (77%) too low, the 5 splittings on the surface 0.29 eV (31%) too low and the 3 recombinations 0.28 eV (22%) too high. In rev-vdW-DF2, 29 differences between them of over 0.2 eV (0.87 on average) were 58% off, and 86% had the right sign. So rev-vdW-DF2 missed our pass mark (0.2 eV and 25%, with differences under 50% off and 85% right in sign). RPBE met it. Trends between faces are barely tested. No measured case had a halogen, a precursor or a large ligand, or was on Mo or a silicide.", "In all 26 whole reactions that were checked against tabulated enthalpies (of metal halides, carbonyls and RuO₄), all four methods put the way from the gaseous precursor to the film too far uphill, by a mean 1.6 to 1.9 eV a molecule (47% to 57% of the mean size). Their spread doesn't show this error, and how it's shared among the steps is unknown.", "A random 162 steps were searched again on PET-MAD alone, about three times as hard and from another seed. In rev-vdW-DF2 its top was over 0.1 eV lower (about 14% of a typical barrier) in 24, and that much higher in 11. Only 10 of the lower ones were converged saddles that lead to the products, and those were at most 0.5 eV lower.", "As a test of the program alone, VASP made r²SCAN+rVV10 single points on the same structures for 1099 steps of smaller fragments without spin. Its barriers differed from our DFT code's by a mean 0.004 eV (0.6% of their mean size), and by at most 0.03."], "outcome": "The top is a saddle that was converged on DFT's forces, with a negative curvature along its mode. DFT relaxations from its two sides gave the structures before and after it. Those could stop at 0.05 eV/Å, so either may be a shelf and no true minimum.", "top_above_the_reactants_eV": {"rev-vdW-DF2": 0.97, "r²SCAN+rVV10": 1.08, "optB88-vdW": 0.97, "RPBE": 0.92, "range": "0.16 eV, 16% of their mean size (0.11 eV without RPBE)"}, "reaction_energy_eV": {"rev-vdW-DF2": 0.12, "r²SCAN+rVV10": 0.22, "optB88-vdW": 0.12, "RPBE": -0.04, "range": "0.26 eV, 208% of their mean size (0.10 eV without RPBE)", "signs": "differ, but only by RPBE's"}, "rates": {"about": "By transition-state theory, at kT/h over the highest in free energy of the top and the two sides, with no tunnelling, diffusion or count of equivalent paths. Where two fragments meet, a constant is per site, and is to be multiplied by both coverages. The adsorbate's atoms vibrate harmonically on a rigid slab, with imaginary modes and those under 50 cm⁻¹ raised to that, which understates the entropy of what is loosely bound.", "°C": [200, 300, 400], "forward": {"rev-vdW-DF2_zero_point_change_to_the_top_eV": -0.04, "rev-vdW-DF2_prefactor_over_the_top_at_300_°C_per_s": "1.7e+13", "log10_rate_constant_per_s": {"rev-vdW-DF2": [3.3, 5.1, 6.3], "r²SCAN+rVV10": [2.0, 4.0, 5.4], "optB88-vdW": [3.2, 5.0, 6.3], "RPBE": [3.8, 5.5, 6.6], "range": [1.8, 1.5, 1.2], "range_without_RPBE": [1.3, 1.1, 0.9]}}, "backward": {"rev-vdW-DF2_zero_point_change_to_the_top_eV": -0.03, "rev-vdW-DF2_prefactor_over_the_top_at_300_°C_per_s": "3.5e+12", "log10_rate_constant_per_s": {"rev-vdW-DF2": [3.9, 5.4, 6.5], "r²SCAN+rVV10": [3.6, 5.2, 6.3], "optB88-vdW": [3.8, 5.3, 6.4], "RPBE": [2.6, 4.4, 5.6], "range": [1.3, 1.0, 0.9], "range_without_RPBE": [0.3, 0.2, 0.2]}}}, "in_rev-vdW-DF2": {"apart": {"Ti(N(CH3)2)(Cp)*": "Ti to 4 Al and 1 Ti; N to 1 Al", "Ti(Cp)*": "Ti to 4 Al and 1 Ti", "N(CH3)2*": "N to 2 Al"}, "along_the_path": {"before": {"eV_against_the_top_on_the_structures_mesh": -0.94, "parting_Ti1–N6_Å": 2.19, "bonded": "Ti to 4 Al and 1 Ti; N to 1 Al"}, "top": {"eV_against_the_top_on_the_structures_mesh": 0.0, "parting_Ti1–N6_Å": 3.11, "bonded": "Ti to 4 Al and 1 Ti; N to 1 Al"}, "after": {"eV_against_the_top_on_the_structures_mesh": -0.48, "parting_Ti1–N6_Å": 3.94, "bonded": "Ti to 4 Al and 1 Ti; N to 2 Al"}}, "at_the_top": {"bonds_to_the_slab_Å": {"Ti1–Ti(s)": [2.71], "Ti1–Al(s)": [2.75, 2.81, 2.85, 2.89], "N6–Al(s)": [1.94]}, "own_bonds_Å": {"C2–N6": 1.47, "N6–C7": 1.47, "Ti1–C11": 2.32, "Ti1–C13": 2.35, "C11–C13": 1.42, "Ti1–C15": 2.4, "C13–C15": 1.43, "Ti1–C17": 2.42, "C15–C17": 1.42, "Ti1–C19": 2.37, "C11–C19": 1.43, "C17–C19": 1.42}, "bader_charge_e": -0.38, "bader_charges_e": {"Ti1": 1.0, "C2": 0.3, "N6": -1.38, "C7": 0.31, "C11": -0.16, "C13": -0.16, "C15": -0.18, "C17": -0.14, "C19": -0.16}, "work_function_eV": {"clean": 4.29, "with_it": 3.79}, "d_band_centre_of_the_bonded_atoms_when_clean_eV": 1.13, "moment_of_the_cell_μB": 0.46, "largest_move_of_a_slab_atom_Å": 0.11, "wavenumbers_cm-1": "168i 54 57 76 84 112 138 152 163 184 219 239 261 281 297 317 357 470 582 587 754 765 790 817 821 855 873 898 991 1001 1020 1045 1051 1065 1107 1110 1111 1203 1242 1346 1354 1383 1402 1405 1410 1415 1422 1431 1457 2853 2873 2912 2917 2986 2989 3101 3123 3135 3139 3153", "structure_Å": "Ti1 0.00 0.00 1.35; C2 0.79 -3.12 2.51; H3 -0.13 -3.09 1.92; H4 1.04 -4.19 2.69; H5 0.61 -2.67 3.50; N6 1.88 -2.43 1.81; C7 3.07 -2.39 2.67; H8 3.40 -3.41 2.94; H9 2.86 -1.84 3.61; H10 3.90 -1.89 2.15; C11 0.40 0.01 3.64; H12 1.06 -0.74 4.07; C13 -1.01 -0.12 3.47; H14 -1.62 -0.98 3.75; C15 -1.48 1.09 2.90; H16 -2.53 1.34 2.71; C17 -0.37 1.96 2.72; H18 -0.40 2.96 2.29; C19 0.80 1.29 3.17; H20 1.80 1.70 3.21; Ti(s) -0.05 -0.07 -1.36; Al(s) 2.02 -1.50 0.10; Al(s) -2.14 -1.45 0.06; Al(s) 2.05 1.32 0.06; Al(s) -2.14 1.32 0.00"}}, "doubts": ["Some of these results are doubtful; see the notes after them."], "notes_on_the_results": {"doubts": ["Ti(N(CH3)2)(Cp)* has a moment, but r²SCAN+rVV10 would make the whole slab a magnet. So that method ran without spin, and its energy includes rev-vdW-DF2's change with spin, of -0.02 eV.", "Ti(N(CH3)2)(Cp)* has a moment in RPBE that differs from rev-vdW-DF2's by over 2 μB, so that energy may include the slab's own magnetism.", "Ti(Cp)* has a moment, but r²SCAN+rVV10 would make the whole slab a magnet. So that method ran without spin, and its energy includes rev-vdW-DF2's change with spin, of -0.03 eV.", "The top has a moment, but r²SCAN+rVV10 would make the whole slab a magnet. So that method ran without spin, and its energy includes rev-vdW-DF2's change with spin, of -0.00 eV.", "The top has a moment in RPBE that differs from rev-vdW-DF2's by over 2 μB, so that energy may include the slab's own magnetism."]}, "run_times": ["a search for a fragment's poses with the learned potential PET-MAD (104 atoms): 843 s on 16 vCPUs (AMD EPYC).", "a search for a step's saddles with the learned potential PET-MAD (104 atoms): 1,448 s on 16 vCPUs (AMD EPYC).", "rev-vdW-DF2 search for a saddle and its ends in our DFT code, with the learned potential PET-MAD choosing the steps (104 atoms): 1,234 s on 16 vCPUs (AMD EPYC).", "rev-vdW-DF2 relaxation of a slab in our DFT code (84 atoms): 24 s on 16 vCPUs (AMD EPYC).", "rev-vdW-DF2 single point on a slab in our DFT code, with a search for lower electronic states, 3 runs (84 to 104 atoms): 22 to 260 s each on 16 vCPUs (AMD EPYC, Intel Xeon).", "r²SCAN+rVV10 single point on a slab in our DFT code, with a search for lower electronic states, 2 runs (84 to 104 atoms): 85 to 151 s each on 16 vCPUs (AMD EPYC).", "optB88-vdW single point on a slab in our DFT code, with a search for lower electronic states (84 atoms): 35 s on 16 vCPUs (AMD EPYC).", "RPBE single point on a slab in our DFT code, with a search for lower electronic states (84 atoms): 26 s on 16 vCPUs (AMD EPYC).", "searches for saddles and their ends with a learned potential, and not DFT (104 atoms): 32 s on one shared H100.", "rev-vdW-DF2 single point on a slab in our DFT code, with a search for lower electronic states (104 atoms): 317 s on 32 vCPUs (Intel Xeon).", "optB88-vdW single point on a slab in our DFT code, with a search for lower electronic states (104 atoms): 369 s on 32 vCPUs (Intel Xeon).", "RPBE single point on a slab in our DFT code, with a search for lower electronic states (104 atoms): 423 s on 32 vCPUs (AMD EPYC).", "rev-vdW-DF2 force constants of an adsorbate by finite differences in our DFT code, 4 runs (104 atoms): 738 to 2,924 s each on 16 vCPUs (AMD EPYC, Intel Xeon)."]}